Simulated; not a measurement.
{"subject": "Diffusion of one Fe adatom at a close-packed step of Pt(100)", "series": ["Adatoms at a close-packed step of Pt(100), in which the adatom changes", "Fe adatoms at a close-packed step of metals' fcc (100) faces, in which the substrate's metal changes"], "substrate": "The cell has Pt₈₀ and one adatom, in 11.10 × 12.72 Å at 84°, and is 23.7 Å high. It was cut from the fcc crystal (a = 3.926 Å in r²SCAN+rVV10), with close-packed rows along x, and its lowest 40 atoms are held. The slab is the vicinal (9 1 1) face, whose straight steps have no kinks and lie only four or five rows apart. The clean slab was relaxed in each semilocal method, also from one random shake, which found nothing lower by over 0.02 eV. No other reconstruction was tried, whatever the real face does.", "method": {"r²SCAN+rVV10": "Plane-wave PAW in the DFT code, with a cutoff of 570 eV (the middle of a smooth one), 3 × 3 k-points centred on Γ, Gaussian smearing of 0.15 eV extrapolated to zero, and a dipole correction. Spin is collinear, with a free moment. Each site and saddle is converged to 0.03 eV/Å on DFT's own forces, and each saddle's DFT curvature along its path is negative or nearly zero, unless a doubt says otherwise. Forces had an SCF tolerance of 1e-6 eV an atom, which is looser than the default. Each energy had the default, and the program's search for lower electronic states.", "PBEsol": "Converged in the same way at its own lattice constant (-0.2%), with a cutoff of 420 eV. Its points began at r²SCAN+rVV10's, and it had no search of its own for other sites or paths.", "RPBE": "Converged in the same way at its own lattice constant (+1.7%), with a cutoff of 420 eV. Its points began at r²SCAN+rVV10's, and it had no search of its own for other sites or paths.", "search": "The learned potential PET-OMat-S v1.0.0, corrected to this case's 63 r²SCAN+rVV10 points, proposed the structures. From 25 unlike places it found 4 sites and traced 6 paths between sites, and 1 exchange with one surface atom, of which DFT followed the lowest if it came within about 0.6 eV of the hops. Every energy here is DFT's, but which sites a saddle joins, and the stability of each point in other directions, rest on that corrected potential.", "left_out": "The energies have no zero-point or thermal part, and no spin–orbit coupling. The cell is neutral, and the surface has no defects but those named."}, "known_errors": ["Against 5 measured barriers along steps, r²SCAN+rVV10's median error is 35% (0.27 eV), and against 10 measured Ehrlich–Schwoebel barriers it is 0.15 eV (120% of their mean size), with 0.68 eV the worst. PBEsol's are 39% and 136%, and RPBE's 30% and 98%. Always guessing the median measured value would err by 18% and 0.05 eV (44%), so both miss our marks. It was noticed afterwards that one measured descent probably counts from a trap at the step's brink. Counted so, r²SCAN+rVV10's median error falls to 0.10 eV (85%), which still misses. Real steps have kinks, at which descent can be easier. On flat faces, mostly of metals, r²SCAN+rVV10's barriers have a median error of 26% against 87 measurements, which misses our mark of 20%.", "Against 26 measured adsorption energies of metal atoms, nearly all on metals, r²SCAN+rVV10's median error is 26% (0.53 eV; always guessing the measured median gives 15%), and it binds too strongly in 21. That misses our mark of 10%.", "A harder search from other starts, begun on another potential, was made for 7 random cases of this sort (1 slower one had not ended, and may do worse). It changed none of 27 barriers by over 0.03 eV, and 1 more had a value in only one of the searches. Rearranged structures are only met by chance, and it met one over 0.1 eV below the usual search's lowest in none of those cases.", "In 4 random cases at steps, one more layer with a finer k-mesh and more vacuum changed barriers by a mean of 0.02 eV (4% of their mean size) and at most 0.05 eV, and adsorption energies by a mean of 0.01 eV (1% or less of their mean size) and at most 0.01 eV. It changed one case's Ehrlich–Schwoebel barriers by more, from +0.09 to -0.06 eV by a hop, and from -0.07 to -0.16 by exchange. Wider terraces weren't tried. "], "meanings": "An adsorption energy is from the clean slab and the free atom, and is negative where the atom binds. The terrace's hop runs along the step, between the first and second rows behind the edge's own. A barrier for descending counts from the lowest site at the brink, or from the terrace's if the brink has none. An Ehrlich–Schwoebel barrier is the descent's saddle less that of the terrace's hop. In an exchange the adatom takes the place of an atom of the edge, and pushes it out to the step's foot. Exchange on the terrace and along the foot isn't covered, though on some (100) faces it is the terrace's easier move.", "doubts": ["Some of these results are doubtful; see the notes after them."], "energies_eV": {"barrier for hopping on the terrace": {"r²SCAN+rVV10": 1.279, "PBEsol": 1.226, "RPBE": 1.091}, "barrier for hopping along the step's foot": {"r²SCAN+rVV10": 0.815, "PBEsol": 0.863, "RPBE": 0.75}, "barrier for descending by a hop": {"r²SCAN+rVV10": 1.292, "PBEsol": 1.279, "RPBE": 1.081}, "Ehrlich–Schwoebel barrier, by a hop": {"PBEsol": 0.193, "RPBE": 0.128}, "barrier for descending by exchange": {"r²SCAN+rVV10": 0.736, "PBEsol": 0.85, "RPBE": 0.585}, "Ehrlich–Schwoebel barrier, by exchange": {"PBEsol": -0.236, "RPBE": -0.368}, "energy at the step's foot, from the terrace": {"RPBE": -0.143}, "adsorption energy at the step's foot": {"r²SCAN+rVV10": -5.705, "PBEsol": -5.971, "RPBE": -4.723}}, "agreement_between_methods": ["The barrier for hopping along the step's foot spans 0.113 eV among these 3 methods, or 14% of their mean size.", "The adsorption energy at the step's foot spans 1.248 eV among these 3 methods, or 23% of their mean size.", "Of descent by a hop and descent by exchange, descent by exchange is lower in r²SCAN+rVV10, PBEsol and RPBE.", "They agree on the sign of each energy that more than one of them gives."], "rates_per_second": {"about": "At 25, 100, 250 and 400 °C, for crossing one copy of that saddle from the site that its barrier counts from, by transition-state theory with no tunnelling or recrossing. Every method takes r²SCAN+rVV10's prefactors, which treat the adatom alone, on a held slab, as a quantum harmonic oscillator. The prefactors haven't been checked against measurements, and an error of 0.1 eV in a barrier changes a rate 49-fold at 25 °C and 5.6-fold at 400 °C.", "hopping on the terrace": {"prefactor": "5.2e12, 5.2e12, 5.1e12, 5.1e12 (from vibrations of 5.6, 5.6 and 6.5 THz at the site, and 6.1 and 6.6 THz across the saddle)", "r²SCAN+rVV10": "1.3e-9, 2.8e-5, 2.5e0, 1.4e3", "PBEsol": "9.9e-9, 1.4e-4, 8.0e0, 3.4e3", "RPBE": "1.9e-6, 9.5e-3, 1.6e2, 3.5e4", "fastest_over_slowest": "1.5e3, 3.5e2, 65, 26"}, "hopping along the step's foot": {"prefactor": "6.1e12, 6.1e12, 6.0e12, 6.0e12 (from vibrations of 4.9, 5.4 and 6.6 THz at the site, and 4.1 and 7.2 THz across the saddle)", "r²SCAN+rVV10": "1.0e-1, 6.0e1, 8.4e4, 4.7e6", "PBEsol": "1.6e-2, 1.3e1, 2.9e4, 2.1e6", "RPBE": "1.3e0, 4.5e2, 3.6e5, 1.4e7", "fastest_over_slowest": "81, 34, 12, 7"}, "descending by a hop": {"prefactor": "4.3e12, 4.3e12, 4.3e12, 4.3e12 (from vibrations of 5.3, 5.6 and 6.5 THz at the site, and 6.1 and 7.3 THz across the saddle)", "r²SCAN+rVV10": "6.3e-10, 1.5e-5, 1.5e0, 9.1e2", "PBEsol": "1.0e-9, 2.3e-5, 2.1e0, 1.1e3", "RPBE": "2.3e-6, 1.1e-2, 1.7e2, 3.5e4", "fastest_over_slowest": "3.7e3, 7.1e2, 1.1e2, 38"}, "descending by exchange": {"prefactor": "5.2e12, 5.2e12, 5.1e12, 5.1e12 (assumed to be that for hopping on the terrace, so these rates may be tenfold off or more)", "r²SCAN+rVV10": "1.9e0, 5.9e2, 4.2e5, 1.6e7", "PBEsol": "2.2e-2, 1.7e1, 3.3e4, 2.2e6", "RPBE": "6.8e2, 6.5e4, 1.2e7, 2.1e8", "fastest_over_slowest": "3.0e4, 3.8e3, 3.6e2, 96"}}, "sites_and_saddles_in_r²SCAN+rVV10": {"terrace site": {"nearest_neighbours_A": "2 Pt at 2.44, 2 Pt at 2.45", "distance_beyond_the_edge's_row_A": -4.09, "height_over_the_edge's_row_A": 1.56, "most_displaced_atom_of_the_slab": "Pt, by 0.14 Å", "adatom's_Bader_charge_e": 0.86, "adatom's_Hirshfeld_moment_muB": 3.68, "cell's_moment_muB": 9.53, "change_in_the_work_function_eV": -0.39, "atoms_around_the_adatom_A": "Fe 0.00 0.00 0.00; Pt -1.45 -1.23 -1.54; Pt 1.45 -1.23 -1.53; Pt 1.43 1.61 -1.16; Pt -1.43 1.61 -1.16; Pt 0.00 0.47 -3.28"}, "saddle on the terrace": {"energy_over_the_terrace_site_eV": 1.279, "nearest_neighbours_A": "2 Pt at 2.30", "distance_beyond_the_edge's_row_A": -4.07, "height_over_the_edge's_row_A": 1.87, "most_displaced_atom_of_the_slab": "Pt, by 0.18 Å", "adatom's_Bader_charge_e": 0.79, "adatom's_Hirshfeld_moment_muB": 3.78, "cell's_moment_muB": 8.49, "change_in_the_work_function_eV": -0.58, "adatom's_rough_share_of_the_motion_along_the_path": 0.94, "atoms_around_the_adatom_A": "Fe 0.00 0.00 0.00; Pt 0.00 -1.30 -1.90; Pt 0.00 1.77 -1.48; Pt -2.76 -1.13 -1.90; Pt 2.77 -1.14 -1.91; Pt 2.77 1.60 -1.54; Pt -2.77 1.61 -1.54; Pt -1.36 0.50 -3.59; Pt 1.37 0.50 -3.59"}, "site at the brink": {"energy_over_the_terrace_site_eV": 0.195, "nearest_neighbours_A": "2 Pt at 2.44, 1 Pt at 2.46, 1 Pt at 2.47", "distance_beyond_the_edge's_row_A": -1.36, "height_over_the_edge's_row_A": 1.54, "most_displaced_atom_of_the_slab": "Pt, by 0.15 Å", "adatom's_Bader_charge_e": 0.83, "adatom's_Hirshfeld_moment_muB": 3.66, "cell's_moment_muB": 9.07, "change_in_the_work_function_eV": -0.43, "atoms_around_the_adatom_A": "Fe 0.00 0.00 0.00; Pt -1.45 -1.20 -1.55; Pt 1.45 -1.20 -1.55; Pt 1.43 1.58 -1.24; Pt -1.43 1.58 -1.24; Pt 0.00 0.55 -3.32"}, "saddle of the descent by a hop": {"energy_over_the_terrace_site_eV": 1.488, "nearest_neighbours_A": "2 Pt at 2.31", "distance_beyond_the_edge's_row_A": 0.62, "height_over_the_edge's_row_A": 1.7, "most_displaced_atom_of_the_slab": "Pt, by 0.18 Å", "adatom's_Bader_charge_e": 0.73, "adatom's_Hirshfeld_moment_muB": 3.82, "cell's_moment_muB": 6.34, "change_in_the_work_function_eV": -0.68, "adatom's_rough_share_of_the_motion_along_the_path": 0.97, "atoms_around_the_adatom_A": "Fe 0.00 0.00 0.00; Pt -1.54 -0.35 -1.68; Pt 1.54 -0.35 -1.68; Pt 0.00 1.49 -3.08; Pt 1.39 -3.04 -2.12; Pt -1.39 -3.04 -2.12; Pt 0.00 -1.31 -3.75"}, "saddle of the descent by exchange": {"energy_over_the_terrace_site_eV": 0.931, "nearest_neighbours_A": "1 Pt at 2.34, 1 Pt at 2.41, 1 Pt at 2.47, 1 Pt at 2.49", "distance_beyond_the_edge's_row_A": -0.67, "height_over_the_edge's_row_A": 0.52, "most_displaced_atom_of_the_slab": "Pt, by 1.54 Å, with its neighbours 1 Fe at 2.34, 1 Pt at 2.53, 1 Pt at 2.69, 1 Pt at 2.77 Å", "adatom's_Bader_charge_e": 0.95, "adatom's_Hirshfeld_moment_muB": 3.55, "cell's_moment_muB": 8.23, "change_in_the_work_function_eV": -0.2, "adatom's_rough_share_of_the_motion_along_the_path": 0.56, "atoms_around_the_adatom_A": "Fe 0.00 0.00 0.00; Pt -1.14 2.01 0.33; Pt -0.76 -2.18 -0.70; Pt 2.32 0.75 -0.35; Pt 0.72 -0.23 -2.38; Pt 2.06 -1.96 -0.71; Pt -1.96 -0.25 -2.29; Pt 0.74 2.52 -1.64; Pt -3.45 0.82 -0.36; Pt -2.11 2.58 -1.94; Pt -3.47 -1.97 -0.74"}, "site at the step's foot": {"nearest_neighbours_A": "2 Pt at 2.46, 2 Pt at 2.50, 1 Pt at 2.76", "distance_beyond_the_edge's_row_A": 2.86, "height_over_the_edge's_row_A": -0.17, "most_displaced_atom_of_the_slab": "Pt, by 0.14 Å", "adatom's_Bader_charge_e": 0.91, "adatom's_Hirshfeld_moment_muB": 3.67, "cell's_moment_muB": 6.8, "change_in_the_work_function_eV": -0.25, "atoms_around_the_adatom_A": "Fe 0.00 0.00 0.00; Pt 1.48 -1.02 -1.68; Pt -1.47 -1.03 -1.68; Pt -1.41 1.67 -1.20; Pt 1.41 1.68 -1.20; Pt 0.00 -2.75 -0.23; Pt 0.00 0.51 -3.45; Pt -2.81 -2.87 -0.25; Pt 2.81 -2.87 -0.25"}, "saddle along the step's foot": {"energy_over_the_terrace_site_eV": 0.623, "nearest_neighbours_A": "1 Pt at 2.36, 1 Pt at 2.55, 1 Pt at 2.59, 1 Pt at 2.72", "distance_beyond_the_edge's_row_A": 2.34, "height_over_the_edge's_row_A": 0.28, "most_displaced_atom_of_the_slab": "Pt, by 0.33 Å", "adatom's_Bader_charge_e": 0.89, "adatom's_Hirshfeld_moment_muB": 3.73, "cell's_moment_muB": 6.52, "change_in_the_work_function_eV": -0.29, "adatom's_rough_share_of_the_motion_along_the_path": 0.91, "atoms_around_the_adatom_A": "Fe 0.00 0.00 0.00; Pt -0.24 -0.49 -2.29; Pt 1.19 -2.18 -0.57; Pt -0.22 2.13 -1.47; Pt -1.58 -2.14 -0.58; Pt 2.58 -0.37 -1.96; Pt -3.03 -0.39 -1.99; Pt 2.53 2.27 -1.68; Pt -2.97 2.25 -1.70; Pt 1.19 1.11 -3.86"}}, "clean_surface": {"work_function_eV": {"r²SCAN+rVV10": 5.72, "PBEsol": 5.71, "RPBE": 5.43}}, "free_atom": {"moment_muB": {"r²SCAN+rVV10": 4.0, "PBEsol": 4.0, "RPBE": 4.0}}, "notes_on_the_results": {"doubts": ["For the clean slab, the program warned in r²SCAN+rVV10 that it couldn't rule out a lower magnetic state."]}, "run_times": ["r²SCAN+rVV10 relaxation of a bulk metal in the DFT code (1 atoms): 10 s on 8 vCPUs (AMD EPYC).", "r²SCAN+rVV10 relaxation of a clean slab (80 atoms): 2,589 s on 16 vCPUs (AMD EPYC).", "search for sites and paths on the learned potential PET-OMat-S v1.0.0 (81 atoms): 200 s on 8 vCPUs (Intel Xeon).", "r²SCAN+rVV10 single points that steer the search in the DFT code, 10 runs (81 atoms): 22 to 51 s each on one H100.", "search for sites and paths on the learned potential PET-OMat-S v1.0.0, corrected to the DFT points so far, 6 runs (81 atoms): 134 to 824 s each on 8 vCPUs (AMD EPYC, Intel Xeon).", "r²SCAN+rVV10 points that settle a minimum, and its search for lower states, in the DFT code, 4 runs (81 atoms): 66 to 170 s each on one H100.", "r²SCAN+rVV10 points that settle a saddle, and its search for lower states, in the DFT code, 5 runs (81 atoms): 91 to 265 s each on one H100.", "r²SCAN+rVV10 single point of a clean slab, with the search for lower states, in the DFT code (80 atoms): 2,770 s on 16 vCPUs (Intel Xeon 6975P-C).", "r²SCAN+rVV10 states of a free atom in the DFT code (1 atoms): 213 s on 8 vCPUs (AMD EPYC).", "r²SCAN+rVV10 single points for the adatom's vibrations in the DFT code, 6 runs (81 atoms): 57 to 71 s each on one H100.", "PBEsol relaxation of a bulk metal in the DFT code (1 atoms): 7 s on 8 vCPUs (AMD EPYC).", "PBEsol relaxation of a clean slab, 2 runs (80 atoms): 91 to 442 s each on 16 vCPUs (AMD EPYC, Intel Xeon).", "PBEsol single point of a clean slab, with the search for lower states, in the DFT code (80 atoms): 520 s on 16 vCPUs (Intel Xeon).", "PBEsol states of a free atom in the DFT code (1 atoms): 20 s on 8 vCPUs (AMD EPYC).", "PBEsol points that settle a saddle, and its search for lower states, in the DFT code, 4 runs (81 atoms): 33 to 105 s each on one H100.", "PBEsol points that settle a minimum, and its search for lower states, in the DFT code, 3 runs (81 atoms): 29 to 35 s each on one H100.", "RPBE relaxation of a bulk metal in the DFT code (1 atoms): 8 s on 8 vCPUs (AMD EPYC).", "RPBE relaxation of a clean slab, 2 runs (80 atoms): 91 to 524 s each on 16 vCPUs (Intel Xeon, Intel Xeon 6975P-C).", "RPBE single point of a clean slab, with the search for lower states, in the DFT code (80 atoms): 491 s on 16 vCPUs (Intel Xeon).", "RPBE states of a free atom in the DFT code (1 atoms): 76 s on 8 vCPUs (AMD EPYC).", "RPBE points that settle a saddle, and its search for lower states, in the DFT code, 4 runs (81 atoms): 33 to 82 s each on one H100.", "RPBE points that settle a minimum, and its search for lower states, in the DFT code, 3 runs (81 atoms): 29 to 48 s each on one H100."]}